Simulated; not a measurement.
{"formula": "Ba2IrZnN", "space_group": "P4/mmm", "property": "electric field gradients and quadrupole couplings", "method": {"name": "r²SCAN+rVV10", "program": "dft", "known_error": "These runs use's own PAW data, which differ from the ground state's."}, "notes": ["The gradients are for atoms at rest. Vzz is the tensor's principal value of largest size. A coupling is the size of eQVzz/h, for the isotope's tabulated quadrupole moment Q (Stone, IAEA, INDC(NDS)-0833, 2021).", "Spin–orbit coupling is left out, which can move the gradients at and beside Ir. In our tests it moved some heavy elements' by next to nothing, and Bi's in Bi₂Se₃ by over half."], "caution": "Some of these results are doubtful; see the notes after them.", "structure": {"cell": {"a": 5.751, "c": 3.768}, "sites": [["Ba", "2e", 0, 0.5, 0.5], ["Ir", "1a", 0, 0, 0], ["Zn", "1c", 0.5, 0.5, 0], ["N", "1b", 0, 0, 0.5]], "relaxed_in": "r²SCAN+rVV10", "starting_structure": "a calculated one from the Alexandria database"}, "values": {"sites": {"Ba": {"Vzz_1e21_V_per_m2": -22.0, "asymmetry": 0.04, "isotope": "137Ba", "quadrupole_coupling_size_MHz": 125, "highest_NQR_line_MHz": 62.7}, "Ir": {"Vzz_1e21_V_per_m2": -55.5, "asymmetry": 0.0, "Vzz_axis": "along c (towards a neighbouring N)", "isotope": "191Ir", "quadrupole_coupling_size_MHz": 1096, "highest_NQR_line_MHz": 548}, "Zn": {"Vzz_1e21_V_per_m2": -4.31, "asymmetry": 0.0, "isotope": "67Zn", "quadrupole_coupling_size_MHz": 12.7, "highest_NQR_line_MHz": 3.81}, "N": {"Vzz_1e21_V_per_m2": -4.32, "asymmetry": 0.0, "isotope": "14N", "quadrupole_coupling_size_MHz": 2.13, "highest_NQR_line_MHz": 1.6}}}, "ground_state": {"method": "r²SCAN+rVV10", "program": "dft", "energy_above_hull_meV_per_atom": null, "magnetic_order": "none"}, "notes_on_the_results": {"notes": ["By Löwdin's projections in the DFT code, Ir's d orbitals hold 7.73 electrons, and dxy + dx²−y² − (dxz + dyz)/2 − dz² is +0.89, with z along the axis of Vzz. These counts move charge from anions to cations, so they compare only between sites with like neighbours, and to about 0.03 electron. A positive imbalance makes Vzz more positive, but uneven p orbitals, which aren't counted, often outweigh it.", "The gradient at Ir is less sure than the known error says.", "At Ba, Zn and N, a coarser mesh of k-points may change the gradient by up to a quarter, or by 0.04 × 10²¹ V/m² where it is small.", "The remaining notes are on the crystal's structure and ground state.", "We don't give the energy above the hull, which is in doubt."]}, "run_times": {"this_property": ["r²SCAN+rVV10 single point with electric field gradients (5 atoms, 2,940 k-points): 84 s on 4 vCPUs (Intel Xeon).", "r²SCAN+rVV10 single point with electric field gradients on a coarser k-mesh as a check (5 atoms, 1,536 k-points): 24 s on 4 vCPUs (Intel Xeon).", "r²SCAN+rVV10 single point (5 atoms, 648 k-points): 15 s on 4 vCPUs (AMD EPYC).", "Together these used 8.2 vCPU-minutes."]}}